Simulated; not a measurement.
{"formula": "Pd2HfF8", "space_group": "C2/m", "property": "magnetic ordering temperature, exchange couplings and magnons", "method": {"name": "r²SCAN fit to collinear orders' energies, with a classical Monte Carlo", "program": "The DFT code and UppASD 6.0.2", "known_error": "On insulators in our tests, it came within a quarter of the measured ordering temperature for 8 of 17, and was mostly too high."}, "notes": ["The couplings are from the energies of collinear orders, with the relaxed crystal held. 19 runs were made, in cells of up to 22 atoms. The k-meshes have 30 to 60 points.", "The Curie–Weiss temperature is much rougher than an ordering temperature, and can have the wrong sign where couplings compete.", "A coupling's neighbours are the number of such pairs that an atom of its first site has, on average.", "With the same couplings, quantum spins S would have mean-field and Curie–Weiss temperatures (S + 1)/S times as large as these classical ones.", "The values leave out spin–orbit coupling.", "The remaining notes are on the crystal's structure and ground state.", "r²SCAN can choose the wrong magnetic order, or give one to a crystal that really has none."], "caution": "Some of these results are doubtful; see the notes after them.", "structure": {"cell": {"a": 9.631, "b": 7.233, "c": 4.443, "beta": 96.59}, "sites": [["Pd", "4i", 0.377, 0, 0.7351], ["Hf", "2a", 0, 0, 0], ["F", "4i", 0.1534, 0, 0.7352], ["F", "4i", 0.3969, 0, 0.2407], ["F", "8j", 0.1057, 0.2013, 0.2388]], "relaxed_in": "r²SCAN", "starting_structure": "a calculated one from the Alexandria database"}, "values": {"neel_temperature_K": null, "mean_field_temperature_K": 355, "curie_weiss_temperature_K": -331, "model_keeps_the_order": true, "magnon_bandwidth_meV": 95, "fastest_magnon_speed_km_per_s": 60, "mean_spins_with_what_they_induce_μB": {"Pd": 2.0}, "chief_couplings": [{"pair": "Pd–Pd", "distance_Å": 3.14, "neighbours": 1, "spins": "parallel", "J_meV": 3.1}, {"pair": "Pd–Pd", "distance_Å": 4.44, "neighbours": 2, "spins": "opposed", "J_meV": -44.4}]}, "ground_state": {"method": "r²SCAN", "program": "dft", "energy_above_hull_meV_per_atom": 69, "magnetic_order": "antiferromagnetic"}, "notes_on_the_results": {"notes": ["They are fitted to E = −Σ J e·e over pairs of unit vectors, so a positive J favours parallel spins. There are 7 couplings, out to 7.1 Å, which take in those of longer bonds. Of the couplings, 5 are too small to tell from none, and taken as none. The fit has no separate term for one bond within that reach, at 6.94 Å, so its coupling is either missing or taken in by others. The fit misses the energies by 1.5 meV per spin, where those energies span 96 meV per spin. So large a misfit could hide weak couplings that matter, so the results are rough.", "All of one atom's couplings add up to: Pd +91.8 meV. In such a sum each counts as positive where it favours this order. In the model, parallel spins lie 89 meV per spin above this order, with the structure held.", "In the model this order is stable against every small turn, so no spiral, canting or other order lies lower.", "In a classical Monte Carlo (UppASD) it orders at 19 K, against 355 K in mean field. Its couplings of over a twentieth of the strongest join the spins only into chains. The Monte Carlo's figure then rests on what little holds the order together, and on the shape of the sample that was simulated, so it isn't given as a value. Whether and where the real crystal orders would also depend on quantum fluctuations and on the anisotropy, which is left out.", "The magnons are from linear spin-wave theory without anisotropy. The long waves' speed in the slowest direction couldn't be settled.", "The remaining notes are on the crystal's structure and ground state.", "Without a U, the gap in r²SCAN of a compound with moments on an open d shell can be several times too narrow."]}, "run_times": {"this_property": ["r²SCAN single point, 6 runs (22 atoms, spin-polarised): from 10 s to 12 s (both of those: 30 k-points) on 16 vCPUs (AMD EPYC), summing to 66 s.", "r²SCAN single point, 13 runs (spin-polarised): from 15 s (11 atoms, 60 k-points) to 34 s (22 atoms, 36 k-points) on 4 vCPUs (AMD EPYC), summing to 5.0 min.", "UppASD, classical Heisenberg Monte Carlo temperature scan with the model's ground state and spin waves (4 spins and 6 couplings per cell, supercells of some thousands of spins): 19 s on 16 vCPUs (AMD EPYC).", "Together these used 43 vCPU-minutes."]}}